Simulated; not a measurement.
{"series": "A free film of a compound in the phase layered hexagonal (P6₃/mmc) with (0001) faces, 4 layers of cations thick, at its crystal's own lattice, bare", "what_changes": "the compound", "about": "These values are gathered from the members' own records, and the series may have further members that aren't given here. A pair of members is compared in the methods that have both. The methods disagree on it if two put it in opposite orders, each by more than any stated margin, and it's otherwise too close to tell if one is within that margin. Signs are counted likewise. A percentage is null where the mean size is within the margin. Agreement between methods doesn't show that they're right.", "quantities": [{"quantity": "the mean surface energy of its two faces, in J/m²", "methods_and_checks": ["Single points, in VASP unless another code is named, on r²SCAN+rVV10 structures that the learned potential PET-MAD searched, at 0 K with static nuclei. One-shot HSE06 is HSE06's energy and levels on r²SCAN+rVV10's orbitals, without self-consistency. r²SCAN+rVV10's bare surface energies, as means over Wulff shapes, against 17 measured on oxides, nearly all by calorimetry on powders: 28% off on average (our mark is 25%), and 7 are too large in size; the changes between them are 79% off (mark 50%), and 37 of 49 go the right way. This missed our marks. The measurements disagree too: monoclinic ZrO2 has 3.45 J/m² by its heat of solution (Radha et al., 2009), and 1.93 by that of adsorbing water (Drazin and Castro, 2015). r²SCAN+rVV10's shifts of the outer atoms, against 18 from diffraction on TiO2, Al2O3, MgO and ZnO: 64% off on average (our mark is 40%), and 12 are too large in size; 16 of 18 have the right sign. This missed our marks. A search with twice the effort, from another seed, found a lower form, by over 0.02 J/m², in 0 of 40 bare films that keep their phase. The largest gain was 0.00 J/m², or 0% of their mean surface energy. The records give the forms so found, but a film with no such start may have missed as much."], "members": [{"member": "AlN", "r²SCAN+rVV10": 1.172, "r²SCAN": 0.963, "PBEsol": 0.957, "LDA": 1.115, "one-shot HSE06": 0.887, "HSE06": 0.885}, {"member": "GaN", "r²SCAN+rVV10": 0.636, "r²SCAN": 0.408, "PBEsol": 0.397, "LDA": 0.527, "one-shot HSE06": 0.317, "HSE06": 0.317}, {"member": "ZnO", "r²SCAN+rVV10": 0.736, "r²SCAN": 0.54, "PBEsol": 0.468, "LDA": 0.656, "one-shot HSE06": 0.377, "HSE06": 0.376}], "agreement": {"margin": 0.02, "all methods": {"on_each_member's_sign": {"agree": 3, "disagree": 0}, "on_each_pair's_order": {"agree": 3, "disagree": 0}}, "r²SCAN against r²SCAN+rVV10": {"on_each_member's_sign": {"agree": 3, "disagree": 0}, "on_each_pair's_order": {"agree": 3, "disagree": 0}, "mean_difference": -0.211, "mean_absolute_difference_as_percent_of_the_mean_size": 24.9, "mean_absolute_difference_in_changes_between_members_as_percent_of_their_mean_size": 6.0}, "PBEsol against r²SCAN+rVV10": {"on_each_member's_sign": {"agree": 3, "disagree": 0}, "on_each_pair's_order": {"agree": 3, "disagree": 0}, "mean_difference": -0.241, "mean_absolute_difference_as_percent_of_the_mean_size": 28.4, "mean_absolute_difference_in_changes_between_members_as_percent_of_their_mean_size": 9.9}, "LDA against r²SCAN+rVV10": {"on_each_member's_sign": {"agree": 3, "disagree": 0}, "on_each_pair's_order": {"agree": 3, "disagree": 0}, "mean_difference": -0.082, "mean_absolute_difference_as_percent_of_the_mean_size": 9.7, "mean_absolute_difference_in_changes_between_members_as_percent_of_their_mean_size": 9.7}, "one-shot HSE06 against r²SCAN+rVV10": {"on_each_member's_sign": {"agree": 3, "disagree": 0}, "on_each_pair's_order": {"agree": 3, "disagree": 0}, "mean_difference": -0.321, "mean_absolute_difference_as_percent_of_the_mean_size": 37.9, "mean_absolute_difference_in_changes_between_members_as_percent_of_their_mean_size": 13.8}, "HSE06 against r²SCAN+rVV10": {"on_each_member's_sign": {"agree": 3, "disagree": 0}, "on_each_pair's_order": {"agree": 3, "disagree": 0}, "mean_difference": -0.322, "mean_absolute_difference_as_percent_of_the_mean_size": 38.0, "mean_absolute_difference_in_changes_between_members_as_percent_of_their_mean_size": 13.6}}}, {"quantity": "the film's energy over the compound's usual crystal, in meV per cation", "methods_and_checks": ["Single points, in VASP unless another code is named, on r²SCAN+rVV10 structures that the learned potential PET-MAD searched, at 0 K with static nuclei. One-shot HSE06 is HSE06's energy and levels on r²SCAN+rVV10's orbitals, without self-consistency. r²SCAN+rVV10's bare surface energies, as means over Wulff shapes, against 17 measured on oxides, nearly all by calorimetry on powders: 28% off on average (our mark is 25%), and 7 are too large in size; the changes between them are 79% off (mark 50%), and 37 of 49 go the right way. This missed our marks. The measurements disagree too: monoclinic ZrO2 has 3.45 J/m² by its heat of solution (Radha et al., 2009), and 1.93 by that of adsorbing water (Drazin and Castro, 2015). r²SCAN+rVV10's shifts of the outer atoms, against 18 from diffraction on TiO2, Al2O3, MgO and ZnO: 64% off on average (our mark is 40%), and 12 are too large in size; 16 of 18 have the right sign. This missed our marks. A search with twice the effort, from another seed, found a lower form, by over 0.02 J/m², in 0 of 40 bare films that keep their phase. The largest gain was 0.00 J/m², or 0% of their mean surface energy. The records give the forms so found, but a film with no such start may have missed as much."], "members": [{"member": "AlN", "r²SCAN+rVV10": 554.4, "r²SCAN": 503.2, "PBEsol": 463.3, "LDA": 503.5, "one-shot HSE06": 486.5, "HSE06": 486.4}, {"member": "GaN", "r²SCAN+rVV10": 680.3, "r²SCAN": 619.4, "PBEsol": 588.6, "LDA": 643.4, "one-shot HSE06": 588.8, "HSE06": 587.3}, {"member": "ZnO", "r²SCAN+rVV10": 339.1, "r²SCAN": 288.7, "PBEsol": 270.3, "LDA": 330.7, "one-shot HSE06": 249.1, "HSE06": 250.9}], "agreement": {"margin": 3.0, "all methods": {"on_each_member's_sign": {"agree": 3, "disagree": 0}, "on_each_pair's_order": {"agree": 3, "disagree": 0}}, "r²SCAN against r²SCAN+rVV10": {"on_each_member's_sign": {"agree": 3, "disagree": 0}, "on_each_pair's_order": {"agree": 3, "disagree": 0}, "mean_difference": -54.2, "mean_absolute_difference_as_percent_of_the_mean_size": 10.3, "mean_absolute_difference_in_changes_between_members_as_percent_of_their_mean_size": 3.1}, "PBEsol against r²SCAN+rVV10": {"on_each_member's_sign": {"agree": 3, "disagree": 0}, "on_each_pair's_order": {"agree": 3, "disagree": 0}, "mean_difference": -83.9, "mean_absolute_difference_as_percent_of_the_mean_size": 16.0, "mean_absolute_difference_in_changes_between_members_as_percent_of_their_mean_size": 6.7}, "LDA against r²SCAN+rVV10": {"on_each_member's_sign": {"agree": 3, "disagree": 0}, "on_each_pair's_order": {"agree": 3, "disagree": 0}, "mean_difference": -32.1, "mean_absolute_difference_as_percent_of_the_mean_size": 6.1, "mean_absolute_difference_in_changes_between_members_as_percent_of_their_mean_size": 12.5}, "one-shot HSE06 against r²SCAN+rVV10": {"on_each_member's_sign": {"agree": 3, "disagree": 0}, "on_each_pair's_order": {"agree": 3, "disagree": 0}, "mean_difference": -83.1, "mean_absolute_difference_as_percent_of_the_mean_size": 15.8, "mean_absolute_difference_in_changes_between_members_as_percent_of_their_mean_size": 6.9}, "HSE06 against r²SCAN+rVV10": {"on_each_member's_sign": {"agree": 3, "disagree": 0}, "on_each_pair's_order": {"agree": 3, "disagree": 0}, "mean_difference": -83.1, "mean_absolute_difference_as_percent_of_the_mean_size": 15.8, "mean_absolute_difference_in_changes_between_members_as_percent_of_their_mean_size": 7.3}}}, {"quantity": "the film's gap, in eV", "methods_and_checks": ["Single points, in VASP unless another code is named, on r²SCAN+rVV10 structures that the learned potential PET-MAD searched, at 0 K with static nuclei. One-shot HSE06 is HSE06's energy and levels on r²SCAN+rVV10's orbitals, without self-consistency. The crystals' ionisation energies in HSE06, one-shot or self-consistent, against 9 from photoemission on oxides and GaN: 7% off on average (our mark is 10%), and 3 are too large in size; the changes between them are 71% off (mark 50%), and 24 of 27 go the right way. This missed our marks. A search with twice the effort, from another seed, found a lower form, by over 0.02 J/m², in 0 of 40 bare films that keep their phase. The largest gain was 0.00 J/m², or 0% of their mean surface energy. The records give the forms so found, but a film with no such start may have missed as much. One-shot gaps are wider than self-consistent ones by 10% in TiO2, 32% in CeO2, and within 5% of them in our other compounds that had both."], "members": [{"member": "AlN", "r²SCAN+rVV10": 4.12, "one-shot HSE06": 4.77, "HSE06": 4.77}, {"member": "GaN", "r²SCAN+rVV10": 2.14, "one-shot HSE06": 2.95, "HSE06": 2.97}, {"member": "ZnO", "r²SCAN+rVV10": 1.69, "one-shot HSE06": 3.05, "HSE06": 2.97}], "agreement": {"margin": 0.05, "all methods": {"on_each_member's_sign": {"agree": 3, "disagree": 0}, "on_each_pair's_order": {"agree": 2, "disagree": 1}}, "one-shot HSE06 against r²SCAN+rVV10": {"on_each_member's_sign": {"agree": 3, "disagree": 0}, "on_each_pair's_order": {"agree": 2, "disagree": 1}, "mean_difference": 0.94, "mean_absolute_difference_as_percent_of_the_mean_size": 35.5, "mean_absolute_difference_in_changes_between_members_as_percent_of_their_mean_size": 29.2}, "HSE06 against r²SCAN+rVV10": {"on_each_member's_sign": {"agree": 3, "disagree": 0}, "on_each_pair's_order": {"agree": 2, "disagree": 0, "too_close_to_tell": 1}, "mean_difference": 0.92, "mean_absolute_difference_as_percent_of_the_mean_size": 34.7, "mean_absolute_difference_in_changes_between_members_as_percent_of_their_mean_size": 25.9}}}, {"quantity": "the crystal's ionisation energy through the film's faces, as their mean, in eV", "methods_and_checks": ["Single points, in VASP unless another code is named, on r²SCAN+rVV10 structures that the learned potential PET-MAD searched, at 0 K with static nuclei. One-shot HSE06 is HSE06's energy and levels on r²SCAN+rVV10's orbitals, without self-consistency. The crystals' ionisation energies in HSE06, one-shot or self-consistent, against 9 from photoemission on oxides and GaN: 7% off on average (our mark is 10%), and 3 are too large in size; the changes between them are 71% off (mark 50%), and 24 of 27 go the right way. This missed our marks. A search with twice the effort, from another seed, found a lower form, by over 0.02 J/m², in 0 of 40 bare films that keep their phase. The largest gain was 0.00 J/m², or 0% of their mean surface energy. The records give the forms so found, but a film with no such start may have missed as much. One-shot gaps are wider than self-consistent ones by 10% in TiO2, 32% in CeO2, and within 5% of them in our other compounds that had both."], "members": [{"member": "AlN", "r²SCAN+rVV10": 5.01, "one-shot HSE06": 5.57, "HSE06": 5.45}, {"member": "GaN", "r²SCAN+rVV10": 5.01, "one-shot HSE06": 5.47, "HSE06": 5.32}, {"member": "ZnO", "r²SCAN+rVV10": 5.71, "one-shot HSE06": 6.7, "HSE06": 6.39}], "agreement": {"margin": 0.05, "all methods": {"on_each_member's_sign": {"agree": 3, "disagree": 0}, "on_each_pair's_order": {"agree": 2, "disagree": 0, "too_close_to_tell": 1}}, "one-shot HSE06 against r²SCAN+rVV10": {"on_each_member's_sign": {"agree": 3, "disagree": 0}, "on_each_pair's_order": {"agree": 2, "disagree": 0, "too_close_to_tell": 1}, "mean_difference": 0.67, "mean_absolute_difference_as_percent_of_the_mean_size": 12.8, "mean_absolute_difference_in_changes_between_members_as_percent_of_their_mean_size": 75.7}, "HSE06 against r²SCAN+rVV10": {"on_each_member's_sign": {"agree": 3, "disagree": 0}, "on_each_pair's_order": {"agree": 2, "disagree": 0, "too_close_to_tell": 1}, "mean_difference": 0.477, "mean_absolute_difference_as_percent_of_the_mean_size": 9.1, "mean_absolute_difference_in_changes_between_members_as_percent_of_their_mean_size": 52.9}}}, {"quantity": "the mean surface stress, in N/m", "methods_and_checks": ["Single points, in VASP unless another code is named, on r²SCAN+rVV10 structures that the learned potential PET-MAD searched, at 0 K with static nuclei. One-shot HSE06 is HSE06's energy and levels on r²SCAN+rVV10's orbitals, without self-consistency. It hasn't been checked against measurements. A search with twice the effort, from another seed, found a lower form, by over 0.02 J/m², in 0 of 40 bare films that keep their phase. The largest gain was 0.00 J/m², or 0% of their mean surface energy. The records give the forms so found, but a film with no such start may have missed as much."], "members": [{"member": "AlN", "r²SCAN+rVV10": 4.55}, {"member": "GaN", "r²SCAN+rVV10": 2.13}, {"member": "ZnO", "r²SCAN+rVV10": 2.93}]}]}